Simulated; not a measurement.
{"formula": "K2BaMgBr6", "space_group": "P2_1/c", "property": "Bader charges", "method": {"name": "r²SCAN+rVV10, with Bader's analysis of the density", "program": "our DFT code", "known_error": "In our tests on over 100 crystals, our DFT code's and VASP's mean charges of an element differed by 0.01 e in the median, and by about 0.3 e at most, in perchlorates, where our DFT code's match a calculation with all the electrons."}, "notes": ["A Bader charge is not an oxidation state: in a salt it's usually smaller, and in an alloy it also counts how the atoms share the space.", "Our own script averages the atoms' charges, and gives any maximum of the density on a bond between two like atoms of a non-metal or metalloid to those atoms.", "The remaining notes are on the crystal's structure and ground state.", "The gap of a halide in r²SCAN+rVV10 is typically 25 to 35% too narrow, by our tests."], "values": {"mean_charges_e": {"K": 0.85, "Ba": 1.55, "Mg": 1.72, "Br": -0.83}, "mean_basin_volumes_Å3": {"K": 22.2, "Ba": 27.9, "Mg": 6.0, "Br": 42.7}}, "structure": {"cell": {"a": 7.499, "b": 8.1, "c": 13.205, "beta": 123.43}, "sites": [["K", "4e", 0.2896, 0.0885, 0.7559], ["Ba", "2a", 0, 0, 0], ["Mg", "2d", 0.5, 0, 0.5], ["Br", "4e", 0.1505, 0.0385, 0.2749], ["Br", "4e", 0.2664, 0.6693, 0.0605], ["Br", "4e", 0.4061, 0.2126, 0.0652]], "relaxed_in": "r²SCAN+rVV10", "starting_structure": "a calculated one from the Alexandria database"}, "ground_state": {"method": "r²SCAN+rVV10", "program": "our DFT code", "energy_above_hull_meV_per_atom": 57, "magnetic_order": "none"}, "run_times": {"this_property": ["Our DFT code, r²SCAN+rVV10 single point with Bader charges (20 atoms, 60 k-points): 23 s on 16 vCPUs (Intel Xeon)."]}}